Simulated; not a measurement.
{"material": "amorphous Si₇₃C₂₇ at 2.321 g/cm³", "nominal_atomic_percent": {"C": 27.0, "Si": 73.0}, "how_its_cells_were_made": "Learned potentials (NEPs) cooled 6 melts of about 100 atoms (starting temperature 2900 to 3300 K) at 6.3 to 29 K/ps, at the stated density. Of several coolings of each, the amorphous one of lowest energy was annealed by the learned potential PET-MAD. The amorphous ones were 5 from the NEP fitted to PBEsol. VASP, in r²SCAN+rVV10 without spin, then relaxed each glass's atoms at 0 K. Springs hindered gas molecules from forming while it was hot. The density is an input. So fast a quench leaves far more dangling bonds than a real film has, and the composition may really crystallise or unmix.", "remarks": ["Some of these results are doubtful; see the notes after them."], "cell": "Number 2 of 5. One cell's values scatter about the glass's.", "atoms_in_the_cell": {"C": 27, "Si": 73}, "structure": {"method": "A learned potential's quench, last relaxed in r²SCAN+rVV10 by our DFT code.", "cubic_cell_side_angstrom": 11.932, "positions_angstrom": {"C": [[4.86, 3.67, 6.87], [7.7, 10.19, 1.31], [6.97, 10.93, 10.38], [1.22, 3.99, 10.37], [4.01, 0.78, 6.06], [1.39, 7.39, 7.95], [11.47, 9.04, 6.11], [3.68, 2.29, 11.32], [1.8, 4.52, 7.15], [2.68, 2.1, 8.54], [5.41, 10.4, 7.79], [2.16, 8.15, 4.91], [0.36, 6.64, 2.73], [3.7, 11.22, 10.25], [4.31, 9.85, 5.01], [11.17, 4.67, 8.16], [3.97, 8.1, 9.44], [9.24, 10.57, 1.41], [6.25, 1.27, 0.08], [3.69, 5.31, 9.18], [2.32, 10.21, 7.51], [4.73, 7.19, 3.52], [5.52, 1.33, 8.83], [6.32, 3.92, 9.93], [11.76, 6.09, 5.6], [4.22, 6.69, 6.55], [2.69, 5.07, 4.31]], "Si": [[11.23, 10.36, 4.82], [9.76, 9.71, 3.05], [8.39, 6.46, 6.53], [2.51, 3.23, 3.7], [7.06, 10.97, 6.97], [4.2, 6.45, 10.64], [3.81, 5.8, 2.94], [11.5, 4.8, 2.58], [6.5, 2.93, 6.04], [10.3, 0.92, 10.87], [3.92, 10.82, 6.61], [1.25, 1.56, 7.4], [2.96, 5.76, 0.65], [5.41, 1.19, 4.74], [3.22, 6.89, 8.2], [3.43, 4.9, 6.13], [5.34, 4.72, 8.47], [4.04, 7.9, 5.09], [6.05, 6.72, 7.32], [7.23, 9.07, 10.11], [8.78, 9.76, 8.28], [5.42, 11.46, 9.33], [6.35, 7.51, 2.76], [6.48, 11.26, 0.18], [0.65, 0.18, 10.45], [1.07, 11.69, 4.1], [6.33, 3.92, 1.75], [9.43, 5.71, 1.95], [9.38, 5.3, 8.32], [0.7, 8.54, 9.36], [6.03, 10.78, 4.68], [2.83, 9.67, 9.38], [10.55, 7.47, 3.07], [10.5, 7.47, 5.47], [2.78, 1.08, 10.15], [8.3, 4.52, 5.18], [7.23, 8.41, 0.52], [1.01, 2.98, 1.86], [11.48, 7.92, 11.32], [0.55, 10.98, 0.57], [0.52, 5.86, 7.34], [8.87, 11.17, 10.09], [8.07, 3.42, 9.25], [4.06, 10.9, 0.23], [2.61, 9.74, 3.89], [5.48, 2.28, 10.48], [1.2, 7.29, 1.14], [0.04, 0.78, 2.13], [5.58, 8.62, 8.59], [2.27, 3.58, 11.81], [1.42, 8.72, 6.56], [6.29, 5.18, 11.41], [4.44, 1.31, 0.82], [10.93, 4.44, 4.95], [1.28, 6.51, 4.38], [11.06, 9.7, 7.86], [7.36, 9.61, 3.13], [10.04, 6.32, 10.39], [0.12, 3.49, 6.88], [9.69, 0.53, 1.29], [7.5, 5.41, 3.13], [7.17, 1.52, 7.86], [8.35, 6.37, 0.0], [2.33, 9.55, 1.44], [11.45, 4.42, 10.06], [2.32, 1.38, 5.33], [10.34, 10.04, 11.86], [4.63, 2.48, 2.84], [2.33, 3.97, 8.9], [0.79, 11.33, 8.14], [7.8, 2.19, 0.81], [9.47, 3.05, 11.07], [4.26, 1.96, 7.56]]}}, "density": {"method": "It's an input.", "g_per_cm3": 2.32}, "pressure": {"method": "The static pressure at that density, in r²SCAN+rVV10 by our DFT code.", "known_error": "It was within 1.5 GPa of VASP's in 19 films. It depends on the quench, and isn't a prediction of a deposited film's stress.", "gpa": -6.5}, "thermal_conductivity": {"method": "Calculated by the harmonic theory of Allen and Feldman, in r²SCAN+rVV10 without spin, by our plane-wave PAW DFT code. That relaxed the cell's atoms again at its volume, to 0.003 eV/Å, and found its force constants by perturbation theory, at 500 eV and the k-point (¼, ¼, ¼). They were interpolated to 4×4×4 wavevectors. The long-ranged forces of the Born charges are left out in this cell, where the filled and empty levels at that k-point, which may be a defect's, lie within 0.5 eV, and the levels there are smeared by 0.05 eV. A mode's diffusivity sums its couplings to the others by the heat flux, and we gave that sum's delta function a Gaussian's standard deviation of 1.3 meV, which is four spacings of the lower half of the modes. The modes have Bose–Einstein statistics, and the structure is frozen at every temperature. Anharmonicity, the long free paths of sound waves, any electrons' heat and a film's interfaces are left out.", "known_error": "It failed its check, and can read far too low. For 17 films of silicon nitride, silicon and carbon at room temperature, it gave a median 0.7 of the measured value, and 0.4 to 1.0 for eight in ten. It told them apart no better than one constant does. Hydrogenated silicon came out at a third of the measured value, and a bulk diamond-like carbon at under a tenth. Three carbon films read 0.8 to 1.5 at room temperature, and 0.4 to 0.9 at 100 K.", "cautions": ["Some of these results are doubtful; see the notes after them."], "at_300_k_w_per_m_k": 0.789, "along_x_y_and_z_at_300_k_w_per_m_k": [0.774, 0.825, 0.769], "by_temperature_w_per_m_k": {"100 K": 0.415, "150 K": 0.585, "200 K": 0.687, "250 K": 0.749, "300 K": 0.789, "400 K": 0.834, "500 K": 0.858, "600 K": 0.871}, "notes_on_the_results": {"cautions": ["In this cell, halving or doubling the Gaussian changes the value at 100 K by 19%."]}}, "notes_on_the_results": {"remarks": ["1 of the 6 melts ended with crystallites or stacked layers, and is left out.", "The cells that count have small voids, as 2% of their volume lies over 2.5 Å from any atom."]}, "run_times": ["r²SCAN+rVV10 relaxation, perturbation theory and Allen–Feldman sums in our DFT code (100 atoms): 572 s on 16 vCPUs (AMD EPYC)."]}